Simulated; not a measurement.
{"formula": "Pd3Si", "space_group": "I-4", "property": "electric field gradients and quadrupole couplings", "method": {"name": "r²SCAN", "program": "our DFT code", "known_error": "In our tests on 74 crystals, 83 quadrupole couplings of various elements lay typically 10% from the measured ones, and within 25% four times in five, though small ones can be far off."}, "notes": ["The gradients are for atoms at rest. Vzz is the tensor's principal value of largest size. A coupling is the size of eQVzz/h, for the isotope's tabulated quadrupole moment Q (Stone, IAEA, INDC(NDS)-0833, 2021). A site's number counts its element's sites in the structure's order."], "caution": "Some of these results are doubtful; see the notes after them.", "structure": {"cell": {"a": 9.803, "c": 4.764}, "sites": [["Pd", "8g", 0.0284, 0.1353, 0.2283], ["Pd", "8g", 0.0799, 0.6104, 0.0028], ["Pd", "8g", 0.1752, 0.7216, 0.502], ["Si", "8g", 0.0411, 0.2145, 0.7334]], "relaxed_in": "r²SCAN", "starting_structure": "a calculated one from the Alexandria database"}, "values": {"sites": {"Pd1": {"Vzz_1e21_V_per_m2": -6.2, "asymmetry": 0.6, "Vzz_axis": "at 87° to its shortest bond (to Si)", "isotope": "105Pd", "quadrupole_coupling_size_MHz": 98.9, "highest_NQR_line_MHz": 27.9}, "Pd2": {"Vzz_1e21_V_per_m2": 4.43, "asymmetry": 0.83, "Vzz_axis": "at 37° to its shortest bond (to Si)", "isotope": "105Pd", "quadrupole_coupling_size_MHz": 70.7, "highest_NQR_line_MHz": 19.2}, "Pd3": {"Vzz_1e21_V_per_m2": -4.3, "asymmetry": 0.13, "Vzz_axis": "at 74° to its shortest bond (to Si)", "isotope": "105Pd", "quadrupole_coupling_size_MHz": 68.7, "highest_NQR_line_MHz": 20.5}, "Si": {"Vzz_1e21_V_per_m2": 0.83, "asymmetry": 0.72}}}, "ground_state": {"method": "r²SCAN", "program": "our DFT code", "energy_above_hull_meV_per_atom": 27, "magnetic_order": "none"}, "notes_on_the_results": {"notes": ["By Löwdin's projections, Pd1's d orbitals hold 9.30 electrons, and dxy + dx²−y² − (dxz + dyz)/2 − dz² is −0.05, with z along the axis of Vzz; Pd2's d orbitals hold 9.34 electrons, and dxy + dx²−y² − (dxz + dyz)/2 − dz² is +0.09, with z along the axis of Vzz; Pd3's d orbitals hold 9.34 electrons, and dxy + dx²−y² − (dxz + dyz)/2 − dz² is −0.10, with z along the axis of Vzz. These counts move charge from anions to cations, so they compare only between sites with like neighbours, and to about 0.03 electron. A positive imbalance makes Vzz more positive, but uneven p orbitals, which aren't counted, often outweigh it.", "The gradient at Pd1, Pd2 and Pd3 is what is left of large parts that cancel. In our repeats of gradients over 0.3 × 10²¹ V/m² that passed our other checks, our DFT code's and VASP's sizes differed by over a quarter at 3 of 36 sites of Pd and 12 of 55 of Pt.", "At Si, a coarser mesh of k-points may change the gradient by up to a quarter, or by 0.04 × 10²¹ V/m² where it is small.", "Where the asymmetry is near 1, Vzz's sign and axis say little.", "The remaining notes are on the crystal's structure and ground state.", "The crystal lies 27 meV per atom above another structure of this formula, one from the Materials Project in space group Pnma."]}, "run_times": {"this_property": ["Our DFT code, r²SCAN single point with electric field gradients, 2 runs (16 atoms): 18 s (375 k-points) and 41 s (1,029 k-points) on 16 vCPUs (AMD EPYC).", "Our DFT code, r²SCAN single point (16 atoms, 375 k-points): 24 s on 16 vCPUs (AMD EPYC).", "Together these used 22 vCPU-minutes."]}}